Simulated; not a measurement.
{"formula": "U3F12·H2O", "space_group": "Cm", "property": "refractive index and optical absorption", "method": {"name": "r²SCAN+U by independent particles, moved to HSE06's gap, without excitons, local fields, phonons or spin–orbit coupling", "program": "dft", "known_error": "We have no test on magnets, and in our tests on 54 other crystals with direct gaps over 1.2 eV, it missed the refractive index measured below the gap by 3% on average."}, "notes": ["Spin–orbit coupling, which is left out, splits a partly filled f shell, and may change the gap and this spectrum markedly.", "The onsets share the error of HSE06's gap. We have no test on such magnets, and in our tests on four magnetic dioxides of actinides HSE06 missed the measured gap by 0.3 eV on average.", "Coordinates of k are in the reciprocal axes of the conventional cell.", "The remaining notes are on the crystal's structure and ground state.", "The ground state's moments on uranium are the spins alone, without the orbital moments that spin–orbit coupling brings. The real moments on uranium, and their order, may be quite different, or they may vanish.", "In our tests on UO₂, CeO₂ and CeF₃, the gap in r²SCAN+U was about 1 to 3 eV too narrow (against the measured gaps in Chen and Kaltsoyannis, J. Phys. Chem. C 126, 11426, 2022; Lukens et al., Chemical Science, 2023; and Itoh et al., Journal of Luminescence, 2009).", "With spin–orbit coupling a gap in r²SCAN+U is usually too narrow, so it needn't be nearer the real one than the gap without.", "r²SCAN+U can choose the wrong magnetic order, or give one to a crystal that really has none."], "caution": "The crystal's structure or ground state is in some doubt; see the notes after the results.", "values": {"refractive_index_at_long_wavelengths": 1.61, "electronic_permittivity": 2.6, "refractive_index_at_589_nm": 1.63, "birefringence_at_long_wavelengths": 0.003, "birefringence_at_589_nm": 0.003, "abbe_number": 37, "onset_of_direct_absorption_at_1_per_μm_eV": 3.41, "onset_above_band_gap_eV": 0.18, "onset_of_direct_absorption_at_10_per_μm_eV": 6.97, "direct_absorption_at_589_nm_per_μm": 0, "efficiency_of_an_ideal_solar_cell_0.5_μm_thick_by_direct_absorption_percent": 1.8}, "structure": {"cell": {"a": 12.227, "b": 11.832, "c": 8.546, "beta": 128.94}, "sites": [["U", "2a", 0, 0, 0], ["U", "2a", 0.3757, 0, 0.6792], ["U", "4b", 0.1053, 0.3108, 0.5127], ["U", "4b", 0.2383, 0.3282, 0.1197], ["O", "2a", 0.0134, 0, 0.7247], ["O", "2a", 0.3279, 0, 0.9234], ["H", "4b", 0.3461, 0.0659, 1.0044], ["H", "4b", 0.4919, 0.4345, 0.6411], ["F", "2a", 0.1908, 0, 0.336], ["F", "2a", 0.5866, 0, 0.4375], ["F", "2a", 0.6615, 0, 0.9022], ["F", "2a", 0.7676, 0, 0.266], ["F", "4b", 0.0074, 0.3632, 0.9274], ["F", "4b", 0.1263, 0.1513, 0.0501], ["F", "4b", 0.1805, 0.3063, 0.3321], ["F", "4b", 0.1763, 0.2644, 0.8279], ["F", "4b", 0.2303, 0.1468, 0.6053], ["F", "4b", 0.3224, 0.3836, 0.7483], ["F", "4b", 0.3949, 0.1759, 0.1981], ["F", "4b", 0.4229, 0.3868, 0.131], ["F", "4b", 0.449, 0.1157, 0.5538], ["F", "4b", 0.4506, 0.328, 0.4542]], "relaxed_in": "r²SCAN+U (U = 1 eV on uranium)", "starting_structure": "a measured one from the Crystallography Open Database"}, "ground_state": {"method": "r²SCAN+U", "program": "dft", "energy_above_hull_meV_per_atom": 0, "magnetic_order": "ferromagnetic", "kind_of_order_is_decided_in_this_method": false}, "notes_on_the_results": {"notes": ["Every transition is moved up by 1.59 eV, which makes the least direct gap 3.24 eV, as in HSE06. That is also its band gap, to within 0.02 eV.", "The transition across r²SCAN+U's least direct gap, at the zone-boundary point k = (0, 0, 0.5), is forbidden or nearly so: its Kane energy 2|p|²/m is under 0.01 eV. No transition at that point up to 3.0 eV higher has a mean Kane energy of 1 eV.", "The polarisations' onsets lie close together: their spread, from where one reaches 1 per μm to where all do, is 0.06 eV.", "Up to 10 eV, the mean ε₂, smoothed, has peaks of 0.40 at 3.7 eV, 1.2 at 7.3 eV and 1.9 at 8.5 eV.", "In a magnet one shift for all transitions is crude, and those within an ion's own shell, which colour many such crystals, are missing. With uranium, spin–orbit coupling could lower the edge by anything from almost nothing to about 1.2 eV, depending on which states form it. If p, d or f levels of uranium form a band edge, spin–orbit coupling mixes them, which can brighten a weak or forbidden transition, though not one that parity forbids. r²SCAN+U misplaces the f levels of uranium, so the transitions from or to them are unreliable.", "The remaining notes are on the crystal's structure and ground state.", "The magnetic order is undecided, since the lowest states are too close to rank with confidence.", "The gap depends on the order: in r²SCAN+U and on the same k-points, another state, with a net moment of 4.0 μB per formula unit, has a gap that is 0.06 eV wider.", "The ground state's band edges weren't searched for again with spin–orbit coupling, so its gap with that may be too wide."]}, "run_times": {"this_property": ["HSE06 single point with band energies, 2 runs (36 atoms, 16 k-points, bands at 2 k-points, spin-polarised): 17 to 19 min each on 16 vCPUs (AMD EPYC).", "PBEsol+U single point, 2 runs (36 atoms, 8 k-points, spin-polarised): 67 s to 3.8 min each on 4 vCPUs (AMD EPYC).", "PBEsol+U search for the lowest filling of the orbitals (36 atoms, 8 k-points, spin-polarised, light settings): 13 min on 4 vCPUs (AMD EPYC).", "r²SCAN+U single point with independent-particle optics, 2 runs (36 atoms, 96 k-points, spin-polarised): 10 min (1 k-point for the optics, 123 empty bands) and 35 min (177 empty bands) on 16 vCPUs (AMD EPYC).", "Together these used 23 vCPU-hours."]}}